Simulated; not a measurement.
{"material": "amorphous C₈₁H₁₉ at 2.206 g/cm³", "nominal_atomic_percent": {"C": 81.0, "H": 19.0}, "how_its_cells_were_made": "Learned potentials (NEPs) cooled 6 melts of about 116 atoms (starting temperature 4000 K) at 35 to 560 K/ps, at the stated density. Of several coolings of each, the amorphous one of lowest energy was annealed by the learned potential PET-MAD. The amorphous ones were 6 from NEP89. VASP, in r²SCAN+rVV10 without spin, then relaxed each glass's atoms at 0 K. Springs hindered gas molecules from forming while it was hot. The density is an input. So fast a quench leaves far more dangling bonds than a real film has, and the composition may really crystallise or unmix.", "cell": "Number 1 of 6. One cell's values scatter about the glass's.", "atoms_in_the_cell": {"C": 94, "H": 22}, "structure": {"method": "A learned potential's quench, last relaxed in r²SCAN+rVV10 by our DFT code.", "cubic_cell_side_angstrom": 9.534, "positions_angstrom": {"C": [[6.28, 5.0, 5.36], [5.03, 0.25, 5.49], [0.93, 2.85, 4.17], [9.26, 0.27, 8.08], [2.92, 7.1, 1.34], [8.31, 8.13, 5.26], [1.21, 8.77, 4.67], [3.11, 2.04, 6.21], [5.85, 3.51, 7.91], [7.37, 3.67, 2.54], [7.27, 9.08, 5.22], [5.72, 7.41, 5.19], [4.43, 8.42, 9.38], [1.84, 6.44, 3.85], [4.96, 2.13, 1.07], [2.86, 3.36, 8.24], [8.5, 5.22, 0.21], [1.98, 8.17, 1.82], [0.24, 4.66, 0.37], [0.58, 3.37, 0.98], [6.21, 7.28, 0.27], [3.42, 8.08, 4.86], [6.14, 4.1, 2.04], [4.01, 1.73, 2.18], [3.45, 4.84, 0.55], [9.36, 5.02, 3.51], [8.08, 4.85, 2.93], [3.25, 7.63, 9.5], [7.63, 0.87, 4.96], [0.21, 4.07, 4.56], [2.5, 9.41, 1.97], [9.37, 7.19, 2.49], [8.01, 2.45, 2.17], [0.5, 6.2, 3.3], [1.11, 6.78, 8.94], [5.63, 8.08, 8.59], [1.27, 5.66, 0.26], [4.18, 3.7, 4.54], [4.44, 7.14, 4.74], [2.28, 7.54, 8.57], [5.55, 4.02, 9.23], [5.2, 1.12, 0.17], [0.58, 1.54, 4.55], [9.4, 8.9, 4.89], [7.55, 7.6, 0.86], [8.04, 6.78, 5.53], [7.87, 7.27, 2.35], [8.38, 6.61, 0.03], [4.54, 9.52, 0.63], [9.0, 0.78, 4.75], [6.67, 2.27, 7.98], [2.78, 0.86, 5.43], [2.51, 2.23, 7.42], [6.06, 1.05, 8.55], [6.7, 1.89, 5.06], [1.7, 1.0, 2.01], [8.89, 1.41, 7.78], [9.23, 2.34, 1.58], [5.41, 1.61, 5.45], [9.48, 4.49, 5.79], [1.94, 3.07, 1.03], [5.98, 8.76, 5.35], [4.38, 2.72, 5.72], [5.6, 6.16, 0.83], [9.04, 5.87, 6.21], [4.72, 3.74, 6.84], [2.11, 7.71, 4.48], [3.72, 9.36, 5.37], [5.01, 4.83, 4.57], [0.35, 1.02, 1.65], [2.49, 2.23, 2.2], [9.02, 8.73, 8.87], [9.37, 7.34, 8.9], [3.52, 4.39, 7.43], [6.34, 9.32, 8.11], [2.98, 4.07, 3.84], [2.81, 3.63, 0.03], [4.75, 5.16, 0.19], [9.33, 9.3, 1.46], [6.17, 5.52, 1.97], [7.32, 5.95, 2.59], [5.57, 3.37, 0.95], [6.71, 6.43, 5.34], [2.53, 5.16, 6.62], [2.49, 5.73, 1.02], [4.19, 5.9, 4.24], [8.17, 8.97, 0.58], [1.64, 0.6, 4.77], [3.92, 0.22, 1.97], [2.09, 3.02, 3.44], [5.87, 4.63, 6.8], [7.96, 2.41, 7.58], [0.56, 8.16, 1.87], [2.89, 5.49, 3.81]], "H": [[7.48, 0.25, 0.52], [7.44, 8.06, 2.98], [4.5, 9.19, 2.71], [5.43, 7.43, 7.74], [2.32, 8.07, 7.62], [7.11, 4.43, 4.95], [2.15, 4.62, 5.78], [2.94, 6.12, 6.32], [8.67, 5.77, 7.23], [3.81, 7.09, 1.96], [7.49, 1.52, 2.38], [1.79, 1.5, 7.75], [0.43, 6.46, 6.3], [7.63, 4.6, 0.37], [3.91, 5.17, 8.06], [7.03, 2.89, 4.88], [1.71, 5.37, 7.3], [5.67, 5.56, 7.32], [4.44, 2.0, 3.14], [0.29, 3.87, 6.61], [7.08, 9.18, 7.36], [8.21, 3.34, 7.09]]}}, "density": {"method": "It's an input.", "g_per_cm3": 2.21}, "pressure": {"method": "The static pressure at that density, in r²SCAN+rVV10 by our DFT code.", "known_error": "It was within 1.5 GPa of VASP's in 19 films. It depends on the quench, and isn't a prediction of a deposited film's stress.", "caution": "Some of these results are doubtful; see the notes after them.", "gpa": 10.9, "notes_on_the_results": {"caution": ["At this density the quenched network is strongly compressed, so the values below aren't those of a film that is free of stress."]}}, "thermal_conductivity": {"method": "Calculated by the harmonic theory of Allen and Feldman, in r²SCAN+rVV10 without spin, by our plane-wave PAW DFT code. That relaxed the cell's atoms again at its volume, to 0.003 eV/Å, and found its force constants by perturbation theory, at 500 eV and the k-point (¼, ¼, ¼). They were interpolated to 4×4×4 wavevectors. The long-ranged forces of the Born charges are left out in this cell, where the filled and empty levels at that k-point, which may be a defect's, lie within 0.5 eV, and the levels there are smeared by 0.05 eV. A mode's diffusivity sums its couplings to the others by the heat flux, and we gave that sum's delta function a Gaussian's standard deviation of 2.7 meV, which is four spacings of the lower half of the modes. The modes have Bose–Einstein statistics, and the structure is frozen at every temperature. Anharmonicity, the long free paths of sound waves, any electrons' heat and a film's interfaces are left out.", "known_error": "It failed its check, and can read far too low. For 17 films of silicon nitride, silicon and carbon at room temperature, it gave a median 0.7 of the measured value, and 0.4 to 1.0 for eight in ten. It told them apart no better than one constant does. Hydrogenated silicon came out at a third of the measured value, and a bulk diamond-like carbon at under a tenth. Three carbon films read 0.8 to 1.5 at room temperature, and 0.4 to 0.9 at 100 K.", "cautions": ["Some of these results are doubtful; see the notes after them."], "at_300_k_w_per_m_k": 1.43, "along_x_y_and_z_at_300_k_w_per_m_k": [1.66, 2.0, 0.63], "by_temperature_w_per_m_k": {"100 K": 0.421, "150 K": 0.706, "200 K": 0.977, "250 K": 1.22, "300 K": 1.43, "400 K": 1.76, "500 K": 1.98, "600 K": 2.14}, "notes_on_the_results": {"cautions": ["In this cell, halving or doubling the Gaussian changes the value at 100 K by 10%."]}}, "run_times": ["r²SCAN+rVV10 relaxation, perturbation theory and Allen–Feldman sums in our DFT code (116 atoms): 396 s on 16 vCPUs (AMD EPYC)."]}